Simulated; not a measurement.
{"formula": "Eu", "space_group": "Cmme", "property": "sound speeds, the Debye temperature, and rough estimates of the thermal conductivity", "method": {"name": "Christoffel's equation for sound, starting from the crystal as relaxed in r²SCAN", "program": "VASP 6.6.1", "run_in": "r²SCAN", "by_quantity": ["Debye temperature, longitudinal speed of sound, transverse speed of sound: r²SCAN, from the elastic constants"], "in_general": "The elastic constants, from strained cells in the ground state's own method, give the speeds and the Debye temperature. Cahill's model gives the conductivity of a glass, and Slack's formula a rough one for the crystal, with no scattering calculated and the anharmonicity guessed from Poisson's ratio. In our test on 51 measured crystals, with r²SCAN's elastic constants, Slack's was typically off by a factor of 2.6, either way. The ground state's own program gives the stresses. Our own scripts fit the elastic constants to them, and apply the published formulas."}, "structure": {"cell": {"a": 4.576, "b": 6.108, "c": 6.091}, "sites": [["Eu", "4g", 0, 0.25, 0.2342]], "relaxed_in": "r²SCAN", "starting_structure": "a measured one from the Crystallography Open Database"}, "values": {"longitudinal_sound_speed_of_a_polycrystal_in_km/s": 2.19, "shear_sound_speed_of_a_polycrystal_in_km/s": 1.27, "Debye_mean_of_the_sound_speeds_in_km/s": 1.36, "highest_sound_speed_in_any_direction_in_km/s": 2.57, "lowest_sound_speed_in_any_direction_in_km/s": 0.77, "acoustic_impedance_of_a_polycrystal_in_MRayl": 13.0, "Debye_temperature_from_the_elastic_constants_in_K": 116, "least_lattice_thermal_conductivity_at_300_K_by_Cahill's_model_in_W/(m_K)": 0.21, "lattice_thermal_conductivity_at_300_K_by_Slack's_formula_in_W/(m_K)": null}, "notes_on_the_results": {"notes": ["Sound, from the elastic constants by VASP's r²SCAN: in a polycrystal 2.19 km/s lengthwise and 1.27 in shear, from a bulk modulus of 15.9 GPa, a shear modulus of 9.5 GPa and a density of 5.93 g/cm³. Its acoustic impedance is 13.0 MRayl.", "The three waves' speeds in km/s are 1.77, 1.75 and 1.69 along a; 2.34, 1.69 and 1.03 along b; 2.37, 1.75 and 1.03 along c. Over all directions they range from 0.77 to 2.57.", "Debye temperature: 116 K, from a mean speed of 1.36 km/s, which is over the single crystal's directions and weights the slowest waves most.", "Cahill's model gives 0.21 W/(m K) at 300 K for the conductivity that its lattice would have as a glass, which is roughly the least that it could have.", "In r²SCAN it is a metal, whose electrons carry and scatter heat, so Slack's estimate is left out."]}, "run_times": {"this_calculation": ["The learned potential PET-OMat, finite-difference Hessian to precondition DFT's relaxation, 7 runs (4 atoms): 11 to 13 s each on 4 vCPUs (AMD EPYC), summing to 81 s.", "VASP, r²SCAN relaxation in a fixed cell for the elastic constants, 7 runs (4 atoms, 2,166 k-points, spin-polarised): from 69 min (2 steps) to 1.7 h (3 steps) on 32 vCPUs, summing to 9.8 h.", "Together these used 315 vCPU-hours."]}}